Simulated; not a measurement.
{"formula": "Ba4YFe3O12", "space_group": "P-1", "property": "Bader charges", "method": {"name": "r²SCAN+U (U = 2.5 eV on Fe), with Bader's analysis of the density", "program": "our DFT code", "known_error": "In our tests on over 100 crystals, our DFT code's and VASP's mean charges of an element differed by 0.01 e in the median, and by about 0.3 e at most, in perchlorates, where our DFT code's match a calculation with all the electrons."}, "notes": ["Sites are numbered by element in the order of the structure's list, and are given only where an element's atoms differ by 0.05 e or more.", "A Bader charge is not an oxidation state: in a salt it's usually smaller, and in an alloy it also counts how the atoms share the space.", "Our own script averages the atoms' charges, and gives any maximum of the density on a bond between two like atoms of a non-metal or metalloid to those atoms.", "The remaining notes are on the crystal's structure and ground state.", "In our tests on oxides, the gap in r²SCAN with a U missed measured ones by 0.5 eV on average, and was about as often too wide as too narrow.", "r²SCAN+U can choose the wrong magnetic order, or give one to a crystal that really has none."], "caution": "The crystal's structure or ground state is in some doubt; see the notes after the results.", "structure": {"cell": {"a": 5.772, "b": 5.874, "c": 10.045, "alpha": 74.78, "beta": 89.45, "gamma": 60.61}, "sites": [["Ba", "2i", 0.1331, 0.7341, 0.3931], ["Ba", "2i", 0.2936, 0.4172, 0.8506], ["Y", "1a", 0, 0, 0], ["Fe", "1f", 0.5, 0, 0.5], ["Fe", "2i", 0.3938, 0.2045, 0.228], ["O", "2i", 0.177, 0.2074, 0.3784], ["O", "2i", 0.1942, 0.5941, 0.1536], ["O", "2i", 0.2052, 0.1207, 0.128], ["O", "2i", 0.3434, 0.8691, 0.8802], ["O", "2i", 0.3816, 0.2383, 0.6077], ["O", "2i", 0.3898, 0.7885, 0.6267]], "relaxed_in": "r²SCAN+U (U = 2.5 eV on Fe)", "starting_structure": "a guess, made by putting other elements into another crystal's structure, and relaxing or resizing it with learned potentials"}, "values": {"mean_charges_e": {"Ba": 1.61, "Y": 2.2, "Fe": 1.92, "O": -1.2}, "charges_of_unlike_sites_e": {"O1": -1.11, "O2": -1.34, "O3": -1.24, "O4": -1.24, "O5": -1.18, "O6": -1.11}, "mean_basin_volumes_Å3": {"Ba": 22.9, "Y": 11.7, "Fe": 6.7, "O": 13.4}}, "ground_state": {"method": "r²SCAN+U", "program": "our DFT code", "energy_above_hull_meV_per_atom": 9, "magnetic_order": "antiferromagnetic"}, "notes_on_the_results": {"notes": ["The remaining notes are on the crystal's structure and ground state.", "The crystal's relaxation began in space group R-3m with 20 atoms in the primitive cell, and didn't keep that symmetry.", "In rougher runs, whose k-points may differ, another magnetic order lies only 1.7 meV per Fe above the one that is given, and has a gap in r²SCAN+U that is about 0.4 eV wider."]}, "run_times": {"this_property": ["Our DFT code, r²SCAN+U single point with Bader charges (40 atoms, 90 k-points, spin-polarised): 2.6 min on 16 vCPUs (AMD EPYC)."]}}